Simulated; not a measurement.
{"material": "GaN with In on 33.3% of the cation sites, as a (0001) film at +3% biaxial strain", "wanted": "its permittivity, stiffness and piezoelectric constants", "series": ["GaN with 16 X on cation sites, in a cell of 48 formula units, as a film at +3% strain: the element X changes", "GaN with n In on cation sites, in a cell of 48 formula units, as a film at +3% strain: the number n changes", "GaN with 16 In on cation sites, in a cell of 48 formula units, as a film: the strain changes"], "method": "Plane-wave PAW DFT in our DFT code, at 0 K, in a neutral periodic cell of 48 formula units, Ga32In16N48, with a smooth cutoff centred at 570 eV (510 in HSE06). Structures were searched with the learned potential PET-MAD, and relaxed on the forces of r²SCAN+rVV10. The cations are in one fixed quasi-random arrangement. The film is a bulk cell with no surfaces, whose plane is held at this strain from the same composition's stress-free wurtzite phase (positive is tensile). Its height is free. Values in r²SCAN, PBEsol and LDA are each relaxed again in that functional, on its own lattice. Gaps are between the last filled and the first empty level on four k-points that include Γ, after a search for lower electronic states, and HSE06's are on the r²SCAN+rVV10 structures. Optical permittivities and Born charges are by perturbation theory, on k-points that our DFT code refines. The ions' harmonic response, the stiffness and the Berry phases are by finite differences on a shifted 2×2×2 k-mesh.", "definitions": "Permittivities are relative and at fixed strain, stiffnesses are at fixed field, and piezoelectric constants are the proper ones. All are those of one domain, with no part from moving walls, hopping defects or a change of phase. Axis 3 is c, from a cation to the anion that it bonds along c, and the tensors are averaged about it. d33f = e33/C33 and e31f = e31 − e33·C13/C33 are a clamped film's, kt² = e33²/(e33² + ε₀·ε33·C33), and the sound speed is the longitudinal one at open circuit. Stiffnesses are the slopes of the stress in the strained state, and C13 is that of σ3. The effective polar frequency is that at which one vibration with all the Born charges' strength would give the ions' part of the permittivity. The shifts are means along axis 3, for a field or a strain along it, and linearity is tested only there. Coordinations are Hoppe's effective ones.", "known_errors": ["Mean errors of r²SCAN+rVV10 against measurements at room temperature, with marks that were set beforehand: undoped wurtzites' stiffness, 5% on 15 values (mark 10%); undoped wurtzites' piezoelectric constants, 17% on 6 values (mark 20%); undoped wurtzites' static permittivity, 8% on 5 values (mark 15%); d33 in wurtzite alloys other than AlScN, 57% on 4 values (mark 30%), which misses; their gain in d33, 37% on 6 changes with doping (mark 50%); wurtzites' optical permittivity, 12% on 11 values (mark 10%) and 37% on 5 changes with doping (mark 50%), which misses.", "For GaN alone, the sizes were off by these amounts: static permittivity +0 to +1% (2 values); stiffness −2 to +5% (5 values); optical permittivity +1% (1 value).", "Most alloys' measured values are films' or resonators', and laboratories differ by up to about half, so that error may not all be the method's. Strained films, GaN's piezoelectric constants and hosts other than AlN, GaN and ZnO weren't checked against measurements.", "Against denser k-meshes, in three alloys, the semilocal permittivities, stiffnesses and e33 moved by 0.2% at most, and the shears' e by under 2%.", "In 8 polar cells VASP, along our DFT code's patterns of shifts, differed on average by 12.6% in the ions' part of ε33, 1.2% in e33 and 0.3% in C33.", "In 12 nitride alloys, the standard deviation between two or three quasi-random arrangements was 0 to 8% in e33, 1 to 12% in d33f and 0 to 5% in ε33."], "phases": {"wurtzite": {"static_permittivity_33": {"r²SCAN+rVV10": 12.51, "r²SCAN": 12.58, "PBEsol": 13.66, "LDA": 12.88}, "static_permittivity_11": {"r²SCAN+rVV10": 11.84, "r²SCAN": 11.98, "PBEsol": 12.83, "LDA": 12.16}, "optical_permittivity_33": {"r²SCAN+rVV10": 6.51, "r²SCAN": 6.51, "PBEsol": 7.47, "LDA": 7.01}, "optical_permittivity_11": {"r²SCAN+rVV10": 6.51, "r²SCAN": 6.51, "PBEsol": 7.34, "LDA": 6.95}, "e33_C_per_m2": {"r²SCAN+rVV10": 1.43, "r²SCAN": 1.35, "PBEsol": 1.35, "LDA": 1.41}, "e31_C_per_m2": {"r²SCAN+rVV10": -0.25, "r²SCAN": -0.2, "PBEsol": -0.22, "LDA": -0.26}, "e15_C_per_m2": {"r²SCAN+rVV10": -0.21, "r²SCAN": -0.17, "PBEsol": -0.19, "LDA": -0.22}, "d33f_pm_per_V": {"r²SCAN+rVV10": 5.27, "r²SCAN": 5.04, "PBEsol": 5.21, "LDA": 5.07}, "e31f_C_per_m2": {"r²SCAN+rVV10": -0.72, "r²SCAN": -0.64, "PBEsol": -0.65, "LDA": -0.72}, "thickness_coupling_kt2_percent": {"r²SCAN+rVV10": 6.4, "r²SCAN": 5.8, "PBEsol": 5.5, "LDA": 5.9}, "C33_GPa": {"r²SCAN+rVV10": 271, "r²SCAN": 269, "PBEsol": 259, "LDA": 277}, "C11_GPa": {"r²SCAN+rVV10": 262, "r²SCAN": 258, "PBEsol": 247, "LDA": 264}, "C12_GPa": {"r²SCAN+rVV10": 90, "r²SCAN": 86, "PBEsol": 83, "LDA": 90}, "C13_GPa": {"r²SCAN+rVV10": 89, "r²SCAN": 86, "PBEsol": 83, "LDA": 90}, "C44_GPa": {"r²SCAN+rVV10": 81, "r²SCAN": 82, "PBEsol": 77, "LDA": 81}, "sound_speed_along_c_km_per_s": {"r²SCAN+rVV10": 6.79, "r²SCAN": 6.77, "PBEsol": 6.63, "LDA": 6.78}, "gap_eV": {"r²SCAN+rVV10": 1.07, "r²SCAN": 1.06, "PBEsol": 0.69, "LDA": 0.87, "HSE06": 1.86}, "lattice_constants_A": {"r²SCAN+rVV10": [3.394, 5.25], "r²SCAN": [3.403, 5.265], "PBEsol": [3.398, 5.262], "LDA": [3.366, 5.216]}, "what_explains_them_in_r²SCAN+rVV10": {"c_over_a": 1.547, "mean_u": 0.3863, "least_and_most_buckling_of_a_column_A": [0.45, 0.69], "volume_per_cation_site_A3": 26.19, "density_g_per_cm3": 6.262, "by_element": {"Ga": {"coordination": 4.0, "bond_A": 1.989, "bader_charge_e": 1.64, "born_charge_11_33_e": [2.75, 2.81], "shift_against_N_pm_per_MV_per_cm": 0.26, "shift_against_N_pm_per_percent_of_strain": 0.96}, "In": {"coordination": 4.0, "bond_A": 2.16, "bader_charge_e": 1.56, "born_charge_11_33_e": [2.82, 3.03], "shift_against_N_pm_per_MV_per_cm": 0.36, "shift_against_N_pm_per_percent_of_strain": 1.69}, "N": {"coordination": 3.8, "bond_A": 2.028, "bader_charge_e": -1.62, "born_charge_11_33_e": [-2.77, -2.88]}}, "mean_stress_in_the_plane_GPa": 9.9, "effective_polar_frequency_11_33_per_cm": [476, 467], "ions'_part_of_the_permittivity_33": {"linear": 6.0, "between fields of ±1 MV/cm": 6.0}, "with_the_ions_clamped": {"e33_C_per_m2": -0.72, "C33_GPa": 362}, "ions'_part_of_e33_C_per_m2": {"linear": 2.15, "between strains of ±0.5%": 2.15}}}}, "changes": {"from": "GaN with In on 33.3% of the cation sites, as a (0001) film at 0% biaxial strain", "the wurtzite phase's static permittivity along c": {"r²SCAN+rVV10": 0.66, "r²SCAN": 0.62, "PBEsol": 0.86, "LDA": 0.73, "methods_agree_on_the_sign": "yes"}, "the wurtzite phase's e33, in C/m²": {"r²SCAN+rVV10": 0.45, "r²SCAN": 0.44, "PBEsol": 0.44, "LDA": 0.43, "methods_agree_on_the_sign": "yes"}, "the wurtzite phase's d33 with its plane clamped, in pm/V": {"r²SCAN+rVV10": 2.28, "r²SCAN": 2.22, "PBEsol": 2.29, "LDA": 2.15, "methods_agree_on_the_sign": "yes"}, "the wurtzite phase's thickness coupling kt², in %": {"r²SCAN+rVV10": 3.7, "r²SCAN": 3.4, "PBEsol": 3.2, "LDA": 3.3, "methods_agree_on_the_sign": "yes"}, "the wurtzite phase's C33, in GPa": {"r²SCAN+rVV10": -57, "r²SCAN": -55, "PBEsol": -54, "LDA": -58, "methods_agree_on_the_sign": "yes"}}, "r²SCAN+rVV10_structure_of_the_wurtzite_phase": {"cell_A": [[10.183, 0.0, 0.0], [0.0, 11.758, 0.0], [0.0, 0.0, 10.5]], "fractional_positions": {"Ga": "0.9978 0.0080 0.9990; 0.1642 0.2460 0.0004; 0.9974 0.1611 0.2495; 0.9943 0.0062 0.5013; 0.1562 0.2519 0.5012; 0.9953 0.1685 0.7504; 0.1612 0.4132 0.7519; 0.9950 0.6717 0.2585; 0.1580 0.9235 0.2526; 0.9924 0.4968 0.5081; 0.9945 0.6676 0.7453; 0.1581 0.9200 0.7510; 0.3320 0.1672 0.2566; 0.5054 0.4110 0.2527; 0.5089 0.2492 0.4949; 0.3378 0.4963 0.0028; 0.5032 0.7468 0.9971; 0.5064 0.9196 0.2553; 0.5113 0.7515 0.5050; 0.5052 0.9130 0.7472; 0.8327 0.2469 0.9963; 0.6702 0.1620 0.2568; 0.6727 0.9987 0.5016; 0.8334 0.2484 0.5035; 0.6734 0.1640 0.7440; 0.8324 0.4144 0.7489; 0.6625 0.4994 0.9976; 0.8368 0.9205 0.2574; 0.6740 0.5006 0.5046; 0.8313 0.7507 0.5049; 0.6726 0.6686 0.7489; 0.8376 0.9203 0.7449", "In": "0.1632 0.4119 0.2465; 0.9972 0.4950 0.9912; 0.1615 0.7532 0.0002; 0.1599 0.7541 0.4968; 0.3332 0.9976 0.0034; 0.5028 0.2526 0.0043; 0.3357 0.0007 0.4931; 0.3303 0.1650 0.7422; 0.5053 0.4156 0.7456; 0.3372 0.6713 0.2446; 0.3339 0.4954 0.4951; 0.3332 0.6692 0.7505; 0.6696 0.9997 0.9983; 0.8313 0.4118 0.2508; 0.8327 0.7542 0.9964; 0.6682 0.6687 0.2509", "N": "0.9965 0.0017 0.1889; 0.1635 0.2342 0.1885; 0.9951 0.1679 0.4390; 0.1489 0.4124 0.4500; 0.9987 0.0060 0.6885; 0.1503 0.2535 0.6879; 0.9987 0.1707 0.9393; 0.1785 0.4077 0.9421; 0.9969 0.5151 0.1943; 0.1533 0.7594 0.2075; 0.9842 0.6582 0.4456; 0.1497 0.9290 0.4363; 0.9973 0.4994 0.6976; 0.1519 0.7577 0.7019; 0.9975 0.6643 0.9273; 0.1522 0.9271 0.9368; 0.3347 0.0002 0.2126; 0.5029 0.2445 0.2097; 0.3314 0.1836 0.4444; 0.5183 0.4123 0.4413; 0.3328 0.9835 0.6987; 0.5145 0.2410 0.6811; 0.3246 0.1717 0.9457; 0.5002 0.4266 0.9475; 0.3459 0.4910 0.1919; 0.5048 0.7671 0.1817; 0.3481 0.6756 0.4509; 0.5170 0.9114 0.4415; 0.3197 0.4923 0.6975; 0.5150 0.7530 0.6905; 0.3414 0.6606 0.9580; 0.5016 0.9036 0.9325; 0.6699 0.0004 0.2043; 0.8331 0.2357 0.1856; 0.6721 0.1633 0.4438; 0.8322 0.4128 0.4559; 0.6698 0.9992 0.6907; 0.8340 0.2495 0.6906; 0.6759 0.1712 0.9300; 0.8178 0.4079 0.9374; 0.6565 0.4946 0.1839; 0.8437 0.7611 0.2011; 0.6703 0.6651 0.4551; 0.8355 0.9170 0.4460; 0.6810 0.5076 0.6900; 0.8338 0.7543 0.6930; 0.6590 0.6604 0.9376; 0.8471 0.9261 0.9298"}}, "run_times": ["one phase's search with PET-MAD, and its r²SCAN+rVV10 relaxations in our DFT code (96 atoms): 181 s on 4 vCPUs (AMD EPYC).", "one phase's search with PET-MAD, and its r²SCAN+rVV10 relaxations in our DFT code (96 atoms): 119 s on 8 vCPUs (AMD EPYC).", "one phase's r²SCAN+rVV10 relaxations in our DFT code as a clamped film, with starts and steps from PET-MAD (96 atoms): 82 s on 8 vCPUs (AMD EPYC).", "r²SCAN+rVV10 relaxations and responses to fields and strains, for 1 phase, in our DFT code (96 atoms): 6,970 s on 16 vCPUs (Intel Xeon).", "the phases relaxed again in r²SCAN, in our DFT code, with steps from PET-MAD (96 atoms): 60 s on 8 vCPUs (AMD EPYC).", "r²SCAN relaxations and responses to fields and strains, for 1 phase, in our DFT code (96 atoms): 87 s on one H100.", "the phases relaxed again in PBEsol, in our DFT code, with steps from PET-MAD (96 atoms): 50 s on 8 vCPUs (AMD EPYC).", "PBEsol relaxations and responses to fields and strains, for 1 phase, in our DFT code (96 atoms): 3,716 s on 16 vCPUs (AMD EPYC 9755).", "the phases relaxed again in LDA, in our DFT code, with steps from PET-MAD (96 atoms): 65 s on 8 vCPUs (AMD EPYC).", "LDA relaxations and responses to fields and strains, for 1 phase, in our DFT code (96 atoms): 72 s on one H100.", "HSE06 single points in our DFT code, with a search for lower electronic states (96 atoms): 1,073 s on 16 vCPUs (AMD EPYC)."]}